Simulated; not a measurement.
{"formula": "Ti4Ir7Si6", "space_group": "Im-3m", "property": "optical response and colour of a metal", "method": {"name": "r²SCAN", "program": "dft", "known_error": "In our tests on 21 metals, its reflectance near 633 nm missed the measured one by 4 percentage points in the median, but by 19 to 28 in copper, TiN and AuAl₂, and in an earlier test by 38 in VN."}, "notes": ["The spectrum is that of independent particles, without local fields or spin–orbit coupling. The free electrons' damping isn't calculated, but taken as 0.1 eV. The transitions between bands are smeared by 0.1 eV, and their lifetimes, which would smooth peaks and dips, are left out.", "A reflectance is a flat surface's at normal incidence, and the colour is that of its mirror reflection in daylight. They and ε are means over polarisations. The film is free-standing and has that mean ε, and the sunlight is AM1.5G. The sphere is far smaller than the wavelength, and a value for a range is a mean over photon energy. The dip is the lowest clear local minimum from 390 to 750 nm, and its place is only rough.", "The lowest plasmon is taken as the first energy at which ε₁ rises through zero with an ε₂ under 2, or under 5 if that zero is sharp. The strongest peak of energy loss can lie far higher. Over 8 eV ε₁ often grazes zero, so the plasmon can be many eV wide, and another zero could have counted. Its energy hasn't been tested against measurement."], "structure": {"cell": {"a": 7.882}, "sites": [["Ti", "8c", 0.25, 0.25, 0.25], ["Ir", "2a", 0, 0, 0], ["Ir", "12d", 0.25, 0, 0.5], ["Si", "12e", 0.3155, 0, 0]], "relaxed_in": "r²SCAN", "starting_structure": "a calculated one from the Alexandria database"}, "values": {"unscreened_plasma_energy_of_free_electrons_eV": 2.06, "lowest_plasmon_eV": 22.95, "interband_onset_eV": null, "reflectance_percent": {"450 nm": 51, "550 nm": 51, "633 nm": 55, "650 nm": 54}, "permittivity_at_633_nm": {"ε1": 18, "ε2": 28}, "dip_in_reflectance": {"wavelength_nm": 420, "reflectance_percent": 49}, "interband_ε2": {"0.5 eV": 2.2, "0.75 eV": 2.3, "1 eV": 12, "1.25 eV": 27, "1.5 eV": 15, "2 eV": 28, "3 eV": 20, "5 eV": 11}, "colour_CIELAB": {"L*": 77, "a*": 1, "b*": 1, "C*": 2}, "sunlight_absorbed_by_an_opaque_piece_percent": 49, "daylight_through_a_10_nm_film_percent": 17, "absorption_of_a_small_sphere_in_water_um2_per_um3": {"400 to 700 nm": 8.4, "700 to 1350 nm": 2.3}, "mean_interband_ε2_from_800_to_2500_nm": 13}, "ground_state": {"method": "r²SCAN", "program": "dft", "energy_above_hull_meV_per_atom": 39, "magnetic_order": "none"}, "notes_on_the_results": {"notes": ["The mean ε₁ first rises through zero at 0.37 eV, but with an ε₂ of 10 that is too damped to count as a plasmon. The lowest zero that is sharp, or has little loss, is the plasmon at 22.95 eV.", "Up to 8 eV, the mean ε₂ of the transitions between bands has local peaks of 27 at 1.2 eV, 28 at 2.0 eV and 24 at 3.4 eV. It is already over 1 at 0.3 eV, the lowest energy that is looked at, so no onset is given. A clear window, in which it stays under 1 just above the plasmon, is looked for only where the plasmon lies under 5 eV.", "The absorption of a small sphere of it in water has no strong, clear peak between 0.5 and 5 eV, but rises to 44 μm² per μm³ by 5 eV. The sphere's plasmon needs ε₁ near −3.5 and a small ε₂."]}, "run_times": {"this_property": ["r²SCAN single point with independent-particle optics (17 atoms, 7×7×7 k-mesh, 229 bands, k·p interpolation between the k-points): 2.5 min on 4 vCPUs (Intel Xeon)."]}}